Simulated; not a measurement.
{"formula": "Pt2InGe2", "space_group": "C2/m", "property": "plasma frequency and Fermi velocity", "method": {"name": "r²SCAN", "program": "The DFT code and BoltzTraP2 26.3.1", "known_error": "In our tests on 28 metals, its plasma frequencies missed the measured ones by 13% in the median and were mostly too high, most of all in the magnets Fe and FeSn, at 1.7 and 2.6 times the measured."}, "notes": ["BoltzTraP2 interpolated the bands from 632 irreducible k-points. The sums over the Fermi surface are at 300 K, without spin–orbit coupling. The plasma frequency is Drude's, unscreened. All electrons are taken to have one mean free path λ, which isn't calculated. Correlations that make electrons heavier are left out."], "structure": {"cell": {"a": 5.834, "b": 7.023, "c": 4.887, "beta": 112.14}, "sites": [["Pt", "4g", 0, 0.2018, 0], ["In", "2c", 0, 0, 0.5], ["Ge", "4i", 0.399, 0, 0.2219]], "relaxed_in": "r²SCAN", "starting_structure": "a calculated one from the Alexandria database"}, "values": {"plasma_frequency_eV": 4.85, "rms_fermi_velocity_1e5_m_per_s": 8.57, "resistivity_times_mean_free_path_1e-16_ohm_m2": 18.5, "lowest_plasma_frequency_eV": 4.45, "highest_plasma_frequency_eV": 5.17, "resistivity_times_mean_free_path_along_best_axis_1e-16_ohm_m2": 16.3, "resistivity_times_mean_free_path_along_worst_axis_1e-16_ohm_m2": 22.4}, "ground_state": {"method": "r²SCAN", "program": "dft", "energy_above_hull_meV_per_atom": 109, "magnetic_order": "none"}, "notes_on_the_results": {"notes": ["The plasma frequency is 5.17 eV along b, 4.91 at 11° from [10−1] and 4.45 along [101], with a root mean square of 4.85. On their own k-mesh, these sums have 0.23 states per eV and atom at the Fermi level.", "The resistivity times λ is 16.3 × 10⁻¹⁶ Ω m² along b, 17.7 at 4° from [10−1] and 22.4 at 7° from [101], with a harmonic mean of 18.5."]}, "run_times": {"this_property": ["r²SCAN single point with band energies, 2 runs (5 atoms, 504 k-points): 20 s (bands at 222 k-points) and 24 s (bands at 320 k-points) on 4 vCPUs (Intel Xeon).", "r²SCAN single point with band energies (5 atoms, 504 k-points, bands at 632 k-points): 8 s on 16 vCPUs (AMD EPYC).", "BoltzTraP2, band interpolation and Boltzmann transport, 2 runs (5 atoms, 3 bands): 7 s (222 irreducible k-points) and 8 s (632 irreducible k-points) on 4 vCPUs (AMD EPYC).", "Together these used 6.1 vCPU-minutes."]}}